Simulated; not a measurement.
{"formula": "ZnAl2Se2S2", "space_group": "C2", "property": "Seebeck coefficient against doping and temperature", "of": {"carriers": "holes"}, "method": {"name": "Boltzmann equation at a constant relaxation time, on r²SCAN's bands with spin–orbit coupling", "program": "The DFT code and BoltzTraP2 26.3.1", "known_error": "In our only tests with gaps over 1 eV in r²SCAN, on three oxides and TiCoSb, whose gaps reach 2.2 eV, it fell short of all 14 measured coefficients, typically by a third."}, "notes": ["BoltzTraP2 interpolated the bands from 519 k-points that symmetry leaves distinct, and misses further points near the edges by about 1 meV.", "Each mass is that of one parabolic band with as many holes and the same conductivity or Seebeck coefficient.", "While one sign of carrier conducts, the coefficient depends on how the relaxation time changes with energy, and not on its length. The second set of values has scattering in proportion to the density of states, which in doped crystals missed measurements by more, nearly always falling short, and sometimes had the wrong sign.", "The highest power factor is sought among the dopings of 10¹⁷ to 10²¹ per cm³ that give the coefficient the carriers' own sign, and leave the Fermi level within 0.5 eV of the gap.", "Doping only moves the Fermi level in the static crystal's bands, which is crude at 10²¹ per cm³. Phonon drag and polarons are left out, and whether the crystal can be so doped or so heated isn't calculated.", "The remaining notes are on the crystal's structure and ground state.", "The gap in r²SCAN is typically 20 to 30% too narrow, by our tests."], "caution": "Some of these results are doubtful; see the notes after them.", "structure": {"cell": {"a": 7.628, "b": 10.602, "c": 5.439, "beta": 134.18}, "sites": [["Zn", "2a", 0, 0, 0], ["Al", "2a", 0, 0.4998, 0], ["Al", "2b", 0, 0.7402, 0.5], ["Se", "4c", 0.2345, 0.3641, 0.4903], ["S", "4c", 0.2372, 0.624, 0.9884]], "relaxed_in": "r²SCAN", "starting_structure": "a calculated one from the Materials Project"}, "values": {"net_doping_per_cm3": [1e+18, 1e+19, 1e+20, 1e+21], "seebeck_coefficient_microvolt_per_K": {"300 K": [632, 435, 248, 87], "600 K": [720, 522, 325, 134], "900 K": [758, 560, 362, 167]}, "seebeck_coefficient_with_scattering_by_density_of_states_microvolt_per_K": {"300 K": [539, 343, 167, 66], "600 K": [658, 460, 268, 99], "900 K": [711, 512, 316, 128]}, "seebeck_coefficient_by_axis_microvolt_per_K": {"best conducting": {"300 K": [636, 439, 251, 86], "600 K": [719, 520, 323, 130], "900 K": [751, 553, 355, 156]}, "second": {"300 K": [607, 410, 228, 89], "600 K": [725, 527, 332, 158], "900 K": [791, 593, 396, 212]}, "third": {"300 K": [609, 412, 229, 92], "600 K": [737, 540, 346, 178], "900 K": [821, 623, 427, 246]}}, "conductivity_over_relaxation_time_1e18_per_ohm_m_s": {"300 K": [0.025, 0.25, 2.4, 23], "600 K": [0.022, 0.22, 2.2, 20], "900 K": [0.019, 0.19, 1.9, 17]}, "conductivity_over_relaxation_time_by_axis_1e18_per_ohm_m_s": {"best conducting": {"300 K": [0.064, 0.64, 6.4, 62], "600 K": [0.058, 0.58, 5.8, 53], "900 K": [0.049, 0.49, 4.8, 43]}, "second": {"300 K": [0.0071, 0.07, 0.66, 5.4], "600 K": [0.0058, 0.058, 0.57, 5.3], "900 K": [0.0054, 0.054, 0.53, 5.1]}, "third": {"300 K": [0.0032, 0.031, 0.29, 2.5], "600 K": [0.0027, 0.027, 0.26, 2.5], "900 K": [0.0027, 0.028, 0.27, 2.8]}}, "fermi_level_below_the_valence_band_top_eV": {"300 K": [-0.12, -0.05, 0.01, 0.12], "600 K": [-0.3, -0.18, -0.06, 0.1], "900 K": [-0.51, -0.33, -0.15, 0.06]}, "conductivity_mass_in_electron_masses": {"300 K": [1.1, 1.1, 1.2, 1.2], "600 K": [1.3, 1.3, 1.3, 1.4], "900 K": [1.5, 1.5, 1.5, 1.7]}, "seebeck_mass_in_electron_masses": {"300 K": [2.9, 2.9, 3.1, 3.0], "600 K": [2.9, 2.9, 2.9, 2.6], "900 K": [2.6, 2.6, 2.6, 2.4]}, "highest_power_factor_over_relaxation_time_1e10_W_per_m_K2_s": {"300 K": 22, "600 K": 39, "900 K": 48}, "doping_at_that_power_factor_per_cm3": {"300 K": 5e+20, "600 K": 6e+20, "900 K": 8e+20}, "seebeck_coefficient_at_that_power_factor_microvolt_per_K": {"300 K": 140, "600 K": 175, "900 K": 183}, "gap_of_these_bands_eV": 3.0}, "ground_state": {"method": "r²SCAN", "program": "dft", "energy_above_hull_meV_per_atom": 9, "magnetic_order": "none"}, "notes_on_the_results": {"notes": ["The bands have a gap of 3.00 eV, against a gap of 3.01 eV without spin–orbit coupling.", "Within 0.3 eV of their top, the valence bands have maxima at the zone-boundary point k = (0, 0, 0.5) (one valley), at Γ (one valley, 0.06 eV lower) and at Γ (one valley, 0.23 eV lower). Here k is in the reciprocal axes of the conventional cell. Valleys with a barrier of under 15 meV between them count as one.", "The values without an axis are for grains of all orientations side by side. In so low a symmetry the axes are the conductivity's principal ones, which are found anew at each doping and temperature. It can conduct under 5% as well along the third as it does at best, so the coefficient there is of little use.", "The remaining notes are on the crystal's structure and ground state.", "Learned potentials relaxed some other structures of this formula and put them higher, and DFT didn't calculate them, so one may still be lower."]}, "run_times": {"this_property": ["r²SCAN+SOC single point with band energies, 3 runs (7 atoms, 75 k-points): from 16 s (bands at 75 k-points) to 35 s (bands at 259 k-points) on 16 vCPUs (AMD EPYC), summing to 80 s.", "BoltzTraP2, band interpolation and Boltzmann transport (7 atoms, 16 bands, 519 irreducible k-points): 14 s on 4 vCPUs (AMD EPYC).", "BoltzTraP2, band interpolation and search for valleys (7 atoms, 16 bands, 519 irreducible k-points): 8 s on 4 vCPUs (AMD EPYC).", "Together these used 23 vCPU-minutes."]}}